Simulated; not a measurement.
{"formula": "ErCo(CN)6", "space_group": "P6_3/mmc", "property": "phonon spectrum", "method": {"name": "harmonic phonons by finite displacements in r²SCAN", "program": "Our DFT code for the forces and phonopy 4.13 for the interpolation, with our own scripts for the force constants and sums", "known_error": "In our tests of r²SCAN on insulators without moments, the highest optical frequency at Γ, without any longitudinal shift, was typically 1.3% from the measured one (91 crystals) and the entropy at 298 K 1.2% (62), with nine in ten within about 6 and 4%, but one soft polar mode was 30% too low."}, "notes": ["The force constants are from frozen waves at 4 distinct wavevectors, on a superlattice that is at least 14 Å across.", "The LO–TO splitting is from Born charges and ε∞ found by perturbation theory in our DFT code with r²SCAN.", "The sums over the modes are given whether or not the crystal survives to each temperature, and leave out anharmonicity and thermal expansion.", "The sums also lack the part of the 4f electrons that are held in the core.", "An instability between the calculated wavevectors could be missed, as could a weak one to a uniform strain.", "The Debye temperature is that of a Debye spectrum with the same mean frequency, and can lie far from the usual one, which rests on the sound waves.", "The dispersion's lines are in the reciprocal axes of the conventional cell, and run from Γ up to the wave that doubles the primitive cell. A point with * is interpolated, which is least sure for the lowest branches, and can make a real mode imaginary. At ζ = 0 the longitudinal modes have their shift for that direction.", "Our tests of these vibrations against measurement had no crystal with a partly filled 4f shell in the core.", "The remaining notes are on the crystal's structure and ground state.", "Er is calculated as trivalent, with its 4f electrons held in the core, so their moment and levels are left out. Its PAW file is pslibrary's, regenerated with an added f projector that was set by agreement with VASP.", "The gap in r²SCAN is usually too narrow, but the 4f levels that are left out, above all Pr's and Tb's, can really lie inside a wide gap, and make the real one narrower still.", "r²SCAN puts the magnetic metals Cr, Fe and Co too low in energy beside many of their compounds, so this crystal's energy above the hull may be too high."], "structure": {"cell": {"a": 7.368, "c": 12.926}, "sites": [["Er", "2c", "1/3", "2/3", 0.25], ["Co", "2a", 0, 0, 0], ["C", "12k", 0.119, 0.238, 0.0838], ["N", "12k", 0.1921, 0.3842, 0.1369]], "relaxed_in": "r²SCAN", "starting_structure": "a measured one from the Crystallography Open Database"}, "values": {"has_imaginary_modes": false, "highest_frequency_cm-1": 2267, "optical_frequencies_at_gamma_cm-1": [36, 53, 56, 56, 88, 88, 98, 100, 100, 105, 122, 139, 139, 155, 155, 161, 161, 176, 180, 180, 180, 189, 189, 200, 200, 203, 203, 207, 216, 222, 222, 238, 254, 352, 353, 354, 354, 364, 364, 467, 467, 467, 468, 471, 471, 481, 481, 482, 486, 486, 506, 510, 512, 512, 513, 513, 513, 513, 516, 520, 520, 524, 535, 603, 603, 603, 605, 605, 608, 2213, 2213, 2214, 2215, 2215, 2220, 2220, 2223, 2223, 2236, 2266, 2267], "frequencies_at_zone_boundary_cm-1": {"M": [34, 47, 49, 62, 81, 87, 95, 104, 105, 108, 108, 112, 115, 119, 126, 136, 139, 139, 144, 150, 155, 156, 171, 172, 177, 178, 186, 190, 198, 207, 212, 222, 223, 232, 236, 251, 353, 358, 359, 361, 366, 372, 466, 468, 468, 470, 470, 472, 482, 484, 484, 484, 489, 504, 509, 510, 512, 512, 513, 513, 514, 515, 516, 518, 524, 534, 602, 603, 606, 606, 606, 608, 2212, 2213, 2215, 2216, 2216, 2220, 2222, 2223, 2235, 2243, 2266, 2266], "A": [45, 45, 56, 56, 56, 56, 77, 77, 77, 77, 77, 77, 102, 102, 151, 151, 151, 151, 171, 171, 171, 171, 193, 193, 193, 193, 201, 201, 205, 205, 214, 214, 214, 214, 249, 249, 352, 352, 359, 359, 359, 359, 467, 467, 469, 469, 469, 469, 483, 483, 483, 483, 503, 503, 512, 512, 512, 512, 514, 514, 516, 516, 516, 516, 529, 529, 604, 604, 604, 604, 606, 606, 2214, 2214, 2214, 2214, 2222, 2222, 2222, 2222, 2235, 2235, 2266, 2266], "L": [64, 64, 66, 66, 77, 77, 93, 93, 106, 106, 116, 116, 119, 119, 123, 123, 124, 124, 151, 151, 154, 154, 169, 169, 183, 183, 185, 185, 214, 214, 217, 217, 227, 227, 237, 237, 356, 356, 362, 362, 367, 367, 468, 468, 469, 469, 471, 471, 484, 484, 486, 486, 491, 491, 511, 511, 511, 511, 513, 513, 516, 516, 518, 518, 527, 527, 604, 604, 604, 604, 607, 607, 2214, 2214, 2214, 2214, 2218, 2218, 2222, 2222, 2240, 2240, 2266, 2266]}, "dispersion_cm-1": {"(ζ, 0, 0)": {"ζ = 0": [0, 0, 0, 36, 53, 56, 56, 88, 88, 98, 100, 100, 105, 122, 139, 139, 155, 155, 161, 161, 176, 180, 180, 188, 189, 199, 200, 200, 203, 203, 207, 216, 223, 224, 238, 254, 352, 353, 354, 354, 364, 364, 467, 467, 467, 468, 471, 472, 481, 481, 482, 486, 502, 506, 510, 512, 512, 513, 513, 513, 513, 516, 520, 520, 524, 535, 603, 603, 603, 605, 605, 608, 2213, 2213, 2214, 2215, 2220, 2220, 2223, 2223, 2233, 2236, 2266, 2267], "ζ = 1/4*": [27, 48, 53, 67, 68, 69, 75, 84, 90, 92, 101, 106, 109, 118, 132, 141, 144, 154, 154, 154, 171, 171, 178, 179, 184, 184, 192, 194, 198, 204, 208, 220, 224, 231, 242, 247, 353, 356, 356, 357, 364, 368, 467, 468, 468, 469, 471, 472, 482, 482, 482, 485, 493, 503, 510, 511, 512, 512, 513, 514, 514, 515, 519, 519, 529, 532, 603, 603, 605, 605, 607, 607, 2213, 2213, 2214, 2215, 2218, 2220, 2221, 2223, 2234, 2240, 2266, 2267], "ζ = 1/2": [34, 47, 49, 62, 81, 87, 95, 104, 105, 108, 108, 112, 115, 119, 126, 136, 139, 139, 144, 150, 155, 156, 171, 172, 177, 178, 186, 190, 198, 207, 212, 222, 223, 232, 236, 251, 353, 358, 359, 361, 366, 372, 466, 468, 468, 470, 470, 472, 482, 484, 484, 484, 489, 504, 509, 510, 512, 512, 513, 513, 514, 515, 516, 518, 524, 534, 602, 603, 606, 606, 606, 608, 2212, 2213, 2215, 2216, 2216, 2220, 2222, 2223, 2235, 2243, 2266, 2266]}, "(ζ, ζ, 0)": {"ζ = 0": [0, 0, 0, 36, 53, 56, 56, 88, 88, 98, 100, 100, 105, 122, 139, 139, 155, 155, 161, 161, 176, 180, 180, 188, 189, 199, 200, 200, 203, 203, 207, 216, 223, 224, 238, 254, 352, 353, 354, 354, 364, 364, 467, 467, 467, 468, 471, 472, 481, 481, 482, 486, 502, 506, 510, 512, 512, 513, 513, 513, 513, 516, 520, 520, 524, 535, 603, 603, 603, 605, 605, 608, 2213, 2213, 2214, 2215, 2220, 2220, 2223, 2223, 2233, 2236, 2266, 2267], "ζ = 1/3*": [50, 75, 75, 81, 81, 84, 85, 85, 109, 109, 112, 112, 117, 117, 119, 124, 139, 139, 145, 145, 151, 151, 154, 181, 187, 187, 187, 195, 201, 201, 209, 209, 214, 231, 247, 247, 357, 358, 358, 361, 369, 369, 467, 467, 469, 470, 471, 471, 483, 484, 484, 490, 491, 491, 509, 510, 510, 513, 513, 514, 514, 514, 514, 522, 529, 529, 602, 605, 605, 606, 607, 607, 2212, 2214, 2214, 2216, 2219, 2219, 2222, 2222, 2240, 2240, 2266, 2266], "ζ = 1/2": [34, 47, 49, 62, 81, 87, 95, 104, 105, 108, 108, 112, 115, 119, 126, 136, 139, 139, 144, 150, 155, 156, 171, 172, 177, 178, 186, 190, 198, 207, 212, 222, 223, 232, 236, 251, 353, 358, 359, 361, 366, 372, 466, 468, 468, 470, 470, 472, 482, 484, 484, 484, 489, 504, 509, 510, 512, 512, 513, 513, 514, 515, 516, 518, 524, 534, 602, 603, 606, 606, 606, 608, 2212, 2213, 2215, 2216, 2216, 2220, 2222, 2223, 2235, 2243, 2266, 2266]}, "(0, 0, ζ)": {"ζ = 0": [0, 0, 0, 36, 53, 56, 56, 88, 88, 98, 100, 100, 105, 122, 139, 139, 155, 155, 161, 161, 176, 180, 180, 189, 189, 200, 200, 202, 203, 203, 207, 222, 223, 223, 238, 254, 352, 353, 354, 354, 364, 364, 467, 467, 467, 468, 471, 471, 481, 481, 486, 486, 501, 506, 510, 512, 512, 513, 513, 513, 513, 516, 520, 520, 524, 535, 603, 603, 604, 605, 605, 608, 2213, 2213, 2215, 2215, 2220, 2220, 2223, 2223, 2234, 2236, 2266, 2267], "ζ = 1/4*": [29, 29, 39, 40, 50, 62, 62, 78, 78, 93, 93, 99, 104, 107, 143, 143, 158, 158, 161, 161, 178, 178, 185, 190, 190, 197, 197, 203, 207, 207, 207, 215, 220, 220, 243, 253, 352, 353, 355, 355, 362, 362, 467, 468, 468, 468, 471, 471, 481, 481, 485, 485, 502, 505, 512, 512, 512, 513, 513, 514, 514, 515, 519, 519, 525, 533, 604, 604, 604, 604, 604, 607, 2213, 2213, 2215, 2215, 2221, 2221, 2223, 2223, 2235, 2235, 2266, 2267], "ζ = 1/2": [45, 45, 56, 56, 56, 56, 77, 77, 77, 77, 77, 77, 102, 102, 151, 151, 151, 151, 171, 171, 171, 171, 193, 193, 193, 193, 201, 201, 205, 205, 214, 214, 214, 214, 249, 249, 352, 352, 359, 359, 359, 359, 467, 467, 469, 469, 469, 469, 483, 483, 483, 483, 503, 503, 512, 512, 512, 512, 514, 514, 516, 516, 516, 516, 529, 529, 604, 604, 604, 604, 606, 606, 2214, 2214, 2214, 2214, 2222, 2222, 2222, 2222, 2235, 2235, 2266, 2266]}}, "density_of_states": {"bin_width_cm-1": 200, "percent_of_modes": [34, 16, 29, 7, 0, 0, 0, 0, 0, 0, 0, 14]}, "mean_frequency_cm-1": 592, "mean_frequency_by_element_cm-1": {"Er": 138, "Co": 359, "C": 747, "N": 550}, "debye_temperature_of_the_mean_frequency_K": 1135, "widest_gap_cm-1": 1604, "branch_groups": [{"branches": 36, "range_cm-1": [0, 254], "kinetic_energy_percent": {"N": 57, "C": 17, "Er": 16}}, {"branches": 6, "range_cm-1": [352, 372], "kinetic_energy_percent": {"C": 66, "N": 34}}, {"branches": 6, "range_cm-1": [466, 472], "kinetic_energy_percent": {"C": 84, "N": 16}}, {"branches": 18, "range_cm-1": [481, 535], "kinetic_energy_percent": {"C": 64, "N": 34}}, {"branches": 6, "range_cm-1": [602, 608], "kinetic_energy_percent": {"C": 44, "Co": 42, "N": 14}}, {"branches": 8, "range_cm-1": [2212, 2223], "kinetic_energy_percent": {"C": 55, "N": 45}}, {"branches": 2, "range_cm-1": [2233, 2243], "kinetic_energy_percent": {"C": 55, "N": 45}}, {"branches": 2, "range_cm-1": [2266, 2267], "kinetic_energy_percent": {"C": 56, "N": 44}}], "zero_point_energy_meV_per_atom": 110.0, "vibrational_free_energy_meV_per_atom": {"50 K": 110, "100 K": 108, "200 K": 98, "298 K": 81, "600 K": -3, "1000 K": -164}, "vibrational_entropy_J_per_K_mol_atoms": {"50 K": 1.9, "100 K": 5.9, "200 K": 13.4, "298 K": 19.6, "600 K": 32.8, "1000 K": 43.9}, "isochoric_heat_capacity_J_per_K_mol_atoms": {"50 K": 3.7, "100 K": 8.0, "200 K": 13.9, "298 K": 17.0, "600 K": 20.6, "1000 K": 22.5}, "isochoric_specific_heat_at_298_K_J_per_g_K": 0.623, "mean_on_site_force_constant_N_per_m": {"Er": 265, "Co": 616, "C": 761, "N": 675}, "rms_displacement_along_one_axis_at_298_K_Å": {"Er": 0.084, "Co": 0.086, "C": 0.121, "N": 0.161}, "rms_displacement_along_one_axis_at_0_K_Å": {"Er": 0.032, "Co": 0.038, "C": 0.065, "N": 0.08}, "rms_displacement_by_axis_at_298_K_Å": {"Er": {"c": 0.083, "perpendicular to c": 0.085}, "Co": {"c": 0.08, "perpendicular to c": 0.088}, "C": {"c": 0.111, "perpendicular to c": 0.126}, "N": {"c": 0.141, "perpendicular to c": 0.171}}}, "ground_state": {"method": "r²SCAN", "program": "our DFT code", "energy_above_hull_meV_per_atom": 234, "magnetic_order_without_4f_moments": "none"}, "notes_on_the_results": {"notes": ["The optical frequencies at Γ are without the shift of the longitudinal modes, which takes none above the highest.", "The zone's boundary is listed only where a wave doubles the cell. The softest mode there has 43% of its kinetic energy on Er, 23% on N, 18% on C and 16% on Co, and moves the atoms mostly perpendicular to c. N moves furthest."]}, "run_times": {"this_property": ["Our DFT code, r²SCAN single point (28 atoms, 24 k-points): 35 s on 4 vCPUs (Intel Xeon).", "Our DFT code, r²SCAN single point, 42 runs: from 8 s (28 atoms, 24 k-points) to 86 s (56 atoms, 12 k-points) on 16 vCPUs, summing to 17 min.", "Our DFT code, r²SCAN DFPT permittivity and Born charges with their ground state (28 atoms, 18 k-points): 41 s on 16 vCPUs (AMD EPYC).", "phonopy, phonon spectrum and thermal properties from given force constants (28 atoms): 5 s on 4 vCPUs (AMD EPYC).", "phonopy, phonon density of states from given force constants (28 atoms): 3 s on 4 vCPUs (AMD EPYC).", "phonopy, phonon dispersion from given force constants (28 atoms): 2 s on 4 vCPUs (AMD EPYC).", "Together these used 4.8 vCPU-hours."]}}